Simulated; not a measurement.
{"material": "Cmcm LaRh(010) on P6₃/mmc Hf₂S(0001)", "family": "joints between two conductors", "design": {"substrate": "Hf2S", "film": "LaRh", "fit": 1}, "method": "One abrupt interface between two stoichiometric slabs in vacuum, at 0 K, with the film strained to the substrate. Indices are on the axes of each space group's standard setting. Each crystal was relaxed beforehand in r²SCAN+rVV10 in VASP. The learned potential PET-MAD ranked its faces and endings, and with D3 chose the arrangement, and but for magnetic metals and some other magnets set the film's thinning and inner displacements and each slab's far face, which DFT holds as they are. r²SCAN+rVV10 in our DFT code (PAW, 480 eV, dipole correction) relaxed up to 6 Å on each side of the interface, and the same atoms of each slab alone, for up to three pairs of endings. The values are those of the pair with the highest work of separation less the cost of its two cuts, which is the potential's less what the bare slabs gain in DFT.", "check_against_measurements": {"summary": "The works were compared with published values for 30 pairs. The 6 pairs of solid elements, whose values rest on estimated surface energies, were 0.27 J/m² off (root mean square), but the 24 of a metal on a carbide, nitride or boride, mostly measured as liquid drops and then raised by 28% (the median by which the solid metals' calculated surface energies exceed their liquids' measured surface tensions), were 1.3 J/m² too high on average, and their differences hardly beat predicting none (1.15 against 1.26 J/m²). The work functions of 41 faces, nearly all of elements, were 0.31 eV off, and 0.11 eV too low on average. Works between other compounds, and the distance, are unchecked. About a fifth of the library was added after this comparison: most of its magnets, ordered alloys and semimetals, every crystal of over 24 atoms, and those with Pr, Nd or a noble gas.", "properties": {"work of separation": {"bar": "missed, with an error in a change of 1.18 J/m², against a bar of 0.45 and 1.44 for predicting no change", "least_change_taken_as_resolved": "1.45 J/m²"}, "contact potential": {"bar": "missed, with an error in a change of 0.41 eV, against a bar of 0.30 and 0.82 for predicting no change", "least_change_taken_as_resolved": "0.45 eV"}}}, "warnings": ["Nothing tests how far the two crystals would react in time, or whether this interface could be grown. Other faces, endings or oxygen contents can give very different values."], "caution": "Some of these results are doubtful; see the notes after them.", "substrate": {"formula": "Hf2S", "space_group": "P6_3/mmc", "lattice_lengths_A": [3.366, 3.366, 11.71], "face": "(0001)", "cells_in_the_ending": 1, "outer_planes_before_relaxing": "Hf, Hf at 2.3 Å", "on_the_relaxed_bare_face": "each element's outermost atom lies at a depth of 0.0 Å for Hf and 4.1 Å for S", "bare_work_function_eV": 4.49}, "film": {"formula": "LaRh", "space_group": "Cmcm", "lattice_lengths_A": [3.966, 11.513, 4.098], "face": "(010)", "cells_in_the_ending": 1, "outer_planes_before_relaxing": "La, Rh at 0.6 Å, Rh at 2.6 Å", "on_the_relaxed_bare_face": "each element's outermost atom lies at a depth of 0.0 Å for La and 0.7 Å for Rh", "note": "The lattice lengths are the unstrained crystal's, and the bare levels the strained film's.", "bare_work_function_eV": 2.83}, "fit": "3 cells of LaRh(010) on 5 of Hf₂S(0001), with [10-1] along [1-100], in 49.1 Å² and 54 atoms; the film is strained by +2.9% and −2.2% in the plane and −0.2% along its normal", "values": {"work_of_separation_J_per_m2": 2.74, "shortest_distance_across_A": 2.6, "contact_potential_eV": -1.65}, "standard_errors": {}, "definitions": {"work_of_separation_J_per_m2": "The energy to part the interface into two relaxed slabs, with the film still strained.", "shortest_distance_across_A": "The shortest distance between an atom of the substrate and one of the film.", "contact_potential_eV": "The film's work function less the substrate's, on the bare faces that join."}, "search": ["the learned potential PET-MAD, with D3's dispersion, relaxed 32 placings of 2 pairs of endings, and has a work of separation of 3.04 J/m² for this one", "Hf₂S ends, before relaxing and in one cell of its face, in Hf, Hf at 2.3 Å", "LaRh ends, before relaxing and in one cell of its face, in La, Rh at 0.6 Å, Rh at 2.6 Å"], "other_endings": ["in the same DFT with Hf₂S ending in S, Hf at 1.8 Å, which ranks 0.44 J/m² behind: contact potential −3.20 eV and work of separation 2.27 J/m², with a bare work function of 6.03 eV for Hf₂S and Rh–S nearest across (its joined cell's furthest atom, of Rh, moved 0.79 Å; less sure, for a slab that may have changed form)"], "bonding": "shortest distance across 2.60 Å (Rh–Hf, the film's atom first); contacts within 1.17 times their covalent radii and 0.7 Å of both atoms' shortest: Rh–Hf 18.3 per nm² at 2.60–3.00 Å", "structure": {"cell_A": [[0.0, 5.83, 0.0], [-8.414, -2.915, 0.0], [0.0, 0.0, 34.56]], "symbols": "S Hf Hf S Hf Hf S Hf Hf S Hf Hf S Hf Hf S Hf Hf S Hf Hf S Hf Hf S Hf Hf S Hf Hf La Rh Rh La La Rh Rh La La Rh Rh La La Rh Rh La La Rh Rh La La Rh Rh La", "substrate_atoms": 30, "positions_from_the_learned_potential_A": [[-6.73, -0.0, 6.59], [-6.73, 1.94, 8.13], [-5.05, 0.97, 10.54], [-6.74, -0.01, 12.33], [-5.06, 0.98, 14.06], [-6.83, 1.9, 16.5], [-3.37, -0.0, 6.59], [-3.36, 1.94, 8.13], [-1.68, 0.97, 10.54], [-3.36, 0.02, 12.3], [-1.67, 0.98, 14.06], [-3.36, 2.02, 16.38], [-5.05, 2.91, 6.59], [-5.05, -0.97, 8.13], [-3.37, 3.89, 10.54], [-5.05, 2.92, 12.3], [-3.36, 3.92, 14.01], [-4.99, -0.92, 16.51], [-0.0, 5.83, 6.59], [-8.41, -0.97, 8.13], [-6.73, -1.94, 10.54], [-8.41, 2.91, 12.33], [-6.71, -1.96, 14.08], [-8.31, -1.02, 16.5], [-1.68, 2.91, 6.59], [-1.68, 4.86, 8.13], [-0.0, 3.89, 10.54], [-1.68, 2.92, 12.3], [-0.02, 3.86, 14.08], [-1.74, 4.91, 16.51], [-8.2, -2.2, 27.97], [-8.2, 0.72, 27.38], [-6.8, 2.18, 25.38], [-6.81, -0.73, 24.85], [-6.84, 2.13, 22.44], [-6.57, -0.3, 21.39], [-0.32, 0.16, 18.39], [-0.64, 3.34, 19.56], [-5.4, 0.72, 27.97], [-5.39, 3.63, 27.38], [-4.0, -0.73, 25.38], [-4.0, 2.18, 24.85], [-4.02, -0.74, 22.41], [-3.68, 2.68, 21.23], [-6.45, 0.14, 18.39], [-6.11, 3.32, 19.55], [-2.59, 3.63, 27.97], [-2.59, 0.72, 27.38], [-1.2, 2.18, 25.38], [-1.2, 5.1, 24.85], [-1.19, 2.14, 22.47], [-0.97, -0.26, 21.33], [-3.4, 3.66, 18.34], [-3.36, 0.52, 19.48]], "relaxed_positions_A": [[-6.73, -0.0, 6.59], [-6.73, 1.94, 8.13], [-5.05, 0.97, 10.54], [-6.74, -0.01, 12.3], [-5.06, 0.96, 14.04], [-6.84, 1.86, 16.47], [-3.37, -0.0, 6.59], [-3.36, 1.94, 8.13], [-1.68, 0.97, 10.54], [-3.36, 0.01, 12.28], [-1.67, 0.96, 14.04], [-3.37, 2.03, 16.35], [-5.05, 2.91, 6.59], [-5.05, -0.97, 8.13], [-3.37, 3.89, 10.54], [-5.05, 2.91, 12.28], [-3.36, 3.91, 13.99], [-4.98, -0.89, 16.48], [-0.0, 5.83, 6.59], [-8.41, -0.97, 8.13], [-6.73, -1.94, 10.54], [-8.4, 2.91, 12.3], [-6.71, -1.96, 14.06], [-8.29, -1.05, 16.47], [-1.68, 2.91, 6.59], [-1.68, 4.86, 8.13], [-0.0, 3.89, 10.54], [-1.68, 2.91, 12.28], [-0.02, 3.87, 14.06], [-1.73, 4.94, 16.49], [-8.26, -2.18, 28.05], [-8.25, 0.73, 27.46], [-6.86, 2.2, 25.46], [-6.87, -0.72, 24.93], [-6.89, 2.16, 22.45], [-6.59, -0.33, 21.43], [-0.34, 0.17, 18.42], [-0.62, 3.34, 19.48], [-5.46, 0.73, 28.05], [-5.45, 3.65, 27.46], [-4.06, -0.71, 25.46], [-4.06, 2.2, 24.93], [-4.07, -0.71, 22.4], [-3.7, 2.65, 21.25], [-6.37, 0.18, 18.41], [-6.1, 3.32, 19.49], [-2.65, 3.65, 28.05], [-2.64, 0.73, 27.46], [-1.25, 2.2, 25.46], [-1.26, 5.11, 24.93], [-1.26, 2.16, 22.45], [-0.97, -0.26, 21.32], [-3.39, 3.64, 18.38], [-3.36, 0.52, 19.42]], "largest_force_eV_per_A": 0.038}, "notes_on_the_results": {"warnings": ["The joined cell has rearranged, moving an atom of Rh in LaRh by 1.8 Å, and another search could end elsewhere.", "In the joined cell, through much of the slab of LaRh, some distances between neighbours have changed by about 0.6 Å beyond any strain, so it may no longer have the structure that is named."]}, "run_times": ["structure search with the learned potential PET-MAD and D3 (54 atoms): 190 s on 16 vCPUs (AMD EPYC).", "r²SCAN+rVV10 relaxation of a slab in our DFT code, 5 runs (24 to 54 atoms): 42 to 168 s each on 16 vCPUs (AMD EPYC, Intel Xeon).", "r²SCAN+rVV10 single point of a slab in our DFT code, 5 runs (24 to 54 atoms): 28 to 369 s each on 16 vCPUs (AMD EPYC, Intel Xeon)."]}